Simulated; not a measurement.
{"formula": "InSBr", "space_group": "P3m1", "property": "refractive index and optical absorption", "method": {"name": "r²SCAN+rVV10 by independent particles, moved to HSE06's gap, without excitons, local fields, phonons or spin–orbit coupling", "program": "dft", "known_error": "In our tests on 54 crystals with direct gaps over 1.2 eV, it missed the refractive index measured below the gap by 3% on average, while Abbe numbers were about a quarter too high, and absorption near the edge was often only half the measured."}, "notes": ["Local fields would lower the index and the absorption most for light polarised perpendicular to its layers. In our tests on four layered semiconductors, that index less the one within the layers was 0.2 to 0.6 too high, so a large birefringence may be half the real one, and a small one many times too small or of the wrong sign.", "The onsets share the error of HSE06's gap. In our tests on 150 semiconductors to which it gave 1 to 4 eV, HSE06 missed the measured gap by 0.3 eV on average, and was up to about 1 eV too narrow in ionic ones.", "The remaining notes are on the crystal's structure and ground state.", "The gap in r²SCAN+rVV10 is typically 20 to 30% too narrow, by our tests."], "values": {"refractive_index_at_long_wavelengths": 2.27, "electronic_permittivity": 5.17, "refractive_index_at_589_nm": 2.38, "refractive_index_at_589_nm_by_polarisation": {"across c": 2.41, "along c": 2.32}, "birefringence_at_long_wavelengths": 0.082, "birefringence_at_589_nm": 0.087, "abbe_number": 15, "onset_of_direct_absorption_at_1_per_μm_eV": 3.39, "onset_above_band_gap_eV": 0.12, "onset_of_direct_absorption_at_10_per_μm_eV": 3.88, "direct_absorption_at_589_nm_per_μm": 0, "efficiency_of_an_ideal_solar_cell_0.5_μm_thick_by_direct_absorption_percent": 1.8}, "structure": {"cell": {"a": 3.834, "c": 6.15}, "sites": [["In", "1a", 0, 0, 0], ["S", "1b", "1/3", "2/3", 0.1959], ["Br", "1c", "2/3", "1/3", 0.7019]], "relaxed_in": "r²SCAN+rVV10", "starting_structure": "a calculated one from the Alexandria database"}, "ground_state": {"method": "r²SCAN+rVV10", "program": "dft", "energy_above_hull_meV_per_atom": 0, "magnetic_order": "none"}, "notes_on_the_results": {"notes": ["Every transition is moved up by 0.58 eV, which makes the least direct gap 3.31 eV, as in HSE06. The band gap in HSE06 is 3.26 eV, and without phonons nothing is absorbed between the two.", "The transition across r²SCAN+rVV10's least direct gap, at Γ, is allowed: its Kane energy 2|p|²/m is 2.88 eV, as a mean over polarisations (0.00 across c and 8.7 along c). Another strong transition lies only 0.13 eV higher, and isn't counted.", "Some polarisation reaches 1 per μm at 3.31 eV, and at 3.45 eV all of them do, a spread of 0.13 eV. By axis, it is first reached at 3.45 eV across c and 3.31 eV along c.", "Up to 10 eV, the mean ε₂, smoothed by 0.1 eV, has peaks of 5.4 at 4.6 eV, 6.9 at 5.8 eV, 9.6 at 6.8 eV and 6.2 at 8.4 eV."]}, "run_times": {"this_property": ["HSE06 single point with band energies (3 atoms, 144 k-points, bands at 3 k-points): 10 s on 16 vCPUs (AMD EPYC).", "r²SCAN+rVV10 single point with independent-particle optics (3 atoms, 243 k-points, 28 bands, k·p interpolation between the k-points): 12 s on 4 vCPUs (Intel Xeon).", "r²SCAN+rVV10 single point with independent-particle optics (3 atoms, 243 k-points, 1 k-point for the optics, 7 empty bands): 8 s on 4 vCPUs (Intel Xeon).", "Together these used 4.0 vCPU-minutes."]}}